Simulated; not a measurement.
{"formula": "Mg7NiSi4O16", "space_group": "P-1", "property": "electric field gradients and quadrupole couplings", "method": {"name": "r²SCAN+U (U = 2.4 eV on Ni)", "program": "our DFT code", "known_error": "In our tests on 74 crystals, none a known magnet or with a U, 83 quadrupole couplings lay typically 10% from the measured ones, but small ones can be far off, and in four salts with nearly degenerate d orbitals Fe's Mössbauer splittings were mostly 1.6 to 3 times too large."}, "notes": ["The gradients are for atoms at rest. Vzz is the tensor's principal value of largest size. A coupling is the size of eQVzz/h, for the isotope's tabulated quadrupole moment Q (Stone, IAEA, INDC(NDS)-0833, 2021). A site's number counts its element's sites in the structure's order.", "The gradient at Ni is less sure than the known error says. In our repeats of gradients over 0.3 × 10²¹ V/m² that passed our other checks, our DFT code's and VASP's sizes differed by over a quarter at 17 of 48 sites of Ni and 12 of 44 of Ir, against 4% of all others.", "The gradients are those of the magnetic state, whose order, uneven filling of the orbitals or slight distortion can give a site a gradient or an asymmetry that the structure's symmetry forbids. Where it makes a site's atoms differ, the largest is given. An NQR line leaves out the hyperfine field of that order, which would split it.", "The remaining notes are on the crystal's structure and ground state.", "In our tests on oxides of divalent Mn or Ni, the gap in r²SCAN with a U was mostly too narrow, by up to 1.8 eV.", "r²SCAN+U can choose the wrong magnetic order, or give one to a crystal that really has none."], "caution": "Some of these results are doubtful; see the notes after them.", "structure": {"cell": {"a": 4.75, "b": 5.962, "c": 10.192, "alpha": 89.88, "beta": 89.9, "gamma": 90.03}, "sites": [["Mg", "1a", 0, 0, 0], ["Mg", "1c", 0, 0.5, 0], ["Mg", "1f", 0.5, 0, 0.5], ["Mg", "2i", 0.0095, 0.7509, 0.7236], ["Mg", "2i", 0.4904, 0.7487, 0.2235], ["Ni", "1h", 0.5, 0.5, 0.5], ["Si", "2i", 0.0746, 0.2513, 0.5936], ["Si", "2i", 0.4256, 0.2497, 0.0937], ["O", "2i", 0.2202, 0.2504, 0.4458], ["O", "2i", 0.2236, 0.0334, 0.6626], ["O", "2i", 0.2236, 0.4686, 0.6634], ["O", "2i", 0.2344, 0.7502, 0.9084], ["O", "2i", 0.266, 0.7512, 0.4073], ["O", "2i", 0.2754, 0.4671, 0.1627], ["O", "2i", 0.2758, 0.0318, 0.1629], ["O", "2i", 0.2784, 0.2502, 0.9464]], "relaxed_in": "r²SCAN+U (U = 2.4 eV on Ni)", "starting_structure": "a guess, made by putting other elements into another crystal's structure, and relaxing or resizing it with learned potentials"}, "values": {"sites": {"Mg1": {"Vzz_1e21_V_per_m2": 1.0, "asymmetry": 0.96, "Vzz_axis": "at 68° to its shortest bond (to O)", "isotope": "25Mg", "quadrupole_coupling_size_MHz": 4.8, "highest_NQR_line_MHz": 1.28}, "Mg2": {"Vzz_1e21_V_per_m2": 0.99, "asymmetry": 0.92, "Vzz_axis": "at 68° to its shortest bond (to O)", "isotope": "25Mg", "quadrupole_coupling_size_MHz": 4.78, "highest_NQR_line_MHz": 1.28}, "Mg3": {"Vzz_1e21_V_per_m2": 0.97, "asymmetry": 0.86, "Vzz_axis": "at 65° to its shortest bond (to O)", "isotope": "25Mg", "quadrupole_coupling_size_MHz": 4.65, "highest_NQR_line_MHz": 1.26}, "Mg4": {"Vzz_1e21_V_per_m2": 0.88, "asymmetry": 0.41, "Vzz_axis": "at 76° to its shortest bond (to O)", "isotope": "25Mg", "quadrupole_coupling_size_MHz": 4.21, "highest_NQR_line_MHz": 1.23}, "Mg5": {"Vzz_1e21_V_per_m2": 0.91, "asymmetry": 0.28, "Vzz_axis": "at 78° to its shortest bond (to O)", "isotope": "25Mg", "quadrupole_coupling_size_MHz": 4.37, "highest_NQR_line_MHz": 1.29}, "Ni": {"Vzz_1e21_V_per_m2": -1.58, "asymmetry": 0.55, "isotope": "61Ni", "quadrupole_coupling_size_MHz": 6.19, "highest_NQR_line_MHz": 3.25}, "Si1": {"Vzz_1e21_V_per_m2": -1.79, "asymmetry": 0.78}, "Si2": {"Vzz_1e21_V_per_m2": -1.93, "asymmetry": 0.78}, "O1": {"Vzz_1e21_V_per_m2": -3.68, "asymmetry": 1.0, "isotope": "17O", "quadrupole_coupling_size_MHz": 2.28, "highest_NQR_line_MHz": 0.604}, "O2": {"Vzz_1e21_V_per_m2": 4.25, "asymmetry": 0.17, "isotope": "17O", "quadrupole_coupling_size_MHz": 2.63, "highest_NQR_line_MHz": 0.786}, "O3": {"Vzz_1e21_V_per_m2": 3.62, "asymmetry": 0.75, "isotope": "17O", "quadrupole_coupling_size_MHz": 2.24, "highest_NQR_line_MHz": 0.619}, "O4": {"Vzz_1e21_V_per_m2": 4.93, "asymmetry": 0.27, "isotope": "17O", "quadrupole_coupling_size_MHz": 3.05, "highest_NQR_line_MHz": 0.902}, "O5": {"Vzz_1e21_V_per_m2": 4.97, "asymmetry": 0.33, "isotope": "17O", "quadrupole_coupling_size_MHz": 3.08, "highest_NQR_line_MHz": 0.905}, "O6": {"Vzz_1e21_V_per_m2": 4.31, "asymmetry": 0.18, "isotope": "17O", "quadrupole_coupling_size_MHz": 2.67, "highest_NQR_line_MHz": 0.795}, "O7": {"Vzz_1e21_V_per_m2": 4.26, "asymmetry": 0.16, "isotope": "17O", "quadrupole_coupling_size_MHz": 2.63, "highest_NQR_line_MHz": 0.786}, "O8": {"Vzz_1e21_V_per_m2": 4.47, "asymmetry": 0.41, "isotope": "17O", "quadrupole_coupling_size_MHz": 2.77, "highest_NQR_line_MHz": 0.806}}}, "ground_state": {"method": "r²SCAN+U", "program": "our DFT code", "energy_above_hull_meV_per_atom": 0, "magnetic_order": "ferromagnetic", "kind_of_order_is_decided_in_this_method": false}, "notes_on_the_results": {"notes": ["Where the asymmetry is near 1, Vzz's sign and axis say little.", "The remaining notes are on the crystal's structure and ground state.", "The magnetic order is undecided, since the lowest states are too close to rank with confidence.", "The gap depends on the order: in r²SCAN+U and on the same k-points, another state, with opposed spins and no net moment, has a gap that is 0.09 eV wider."]}, "run_times": {"this_property": ["Our DFT code, r²SCAN+U single point with electric field gradients (28 atoms, 128 k-points, spin-polarised): 50 s on 16 vCPUs (AMD EPYC)."]}}